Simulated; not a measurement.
{"formula": "Sr2Zn6Sn3", "space_group": "P-62m", "property": "Bader charges", "method": {"name": "r²SCAN, with Bader's analysis of the density", "program": "our DFT code", "known_error": "In our tests on over 100 crystals, our DFT code's and VASP's mean charges of an element differed by 0.01 e in the median, and by about 0.3 e at most, in perchlorates, where our DFT code's match a calculation with all the electrons."}, "notes": ["Sites are numbered by element in the order of the structure's list, and are given only where an element's atoms differ by 0.05 e or more.", "A Bader charge is not an oxidation state: in a salt it's usually smaller, and in an alloy it also counts how the atoms share the space.", "Our own script averages the atoms' charges, and gives any maximum of the density on a bond between two like atoms of a non-metal or metalloid to those atoms.", "Electrons between the atoms, as in an electride, count as an atom's unless the density has a maximum there.", "The values leave out spin–orbit coupling."], "structure": {"cell": {"a": 8.069, "c": 4.485}, "sites": [["Sr", "2c", "1/3", "2/3", 0], ["Zn", "3f", 0.1779, 0, 0], ["Zn", "3g", 0.7016, 0, 0.5], ["Sn", "3g", 0.3614, 0, 0.5]], "relaxed_in": "r²SCAN", "starting_structure": "a calculated one from the Alexandria database"}, "values": {"mean_charges_e": {"Sr": 1.38, "Zn": -0.06, "Sn": -0.79}, "charges_of_unlike_sites_e": {"Zn1": -0.09, "Zn2": -0.03}, "mean_basin_volumes_Å3": {"Sr": 20.2, "Zn": 19.7, "Sn": 31.5}}, "ground_state": {"method": "r²SCAN", "program": "our DFT code", "energy_above_hull_meV_per_atom": 59, "magnetic_order": "none"}, "run_times": {"this_property": ["Our DFT code, r²SCAN single point with Bader charges (11 atoms, 396 k-points): 68 s on 4 vCPUs (Intel Xeon)."]}}